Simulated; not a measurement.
{"formula": "SrMg2S3", "space_group": "P-3m1", "property": "point defect", "of": {"defect": "Al on Mg's site"}, "method": {"name": "DD-RSH-CAM supercell at one k-point, with the atoms held where r²SCAN left them after a search in PBEsol, and corrected for its size", "program": "VASP 6.6.1, with our DFT code for the band gap and the permittivities, and pydefect 0.10.1 for the correction", "known_error": "Seventeen donors' levels were 0.19 eV from measured ones on average, but the six deeper than 0.1 eV were 0.4 off and the worst 1.7."}, "notes": ["Charges from +1 to −1 were calculated, in a supercell of 54 atoms whose images lie 11.6 Å apart. There, at one mean-value k-point, away from Γ, VASP relaxed eleven defect structures with PBEsol, and then, with r²SCAN, the best at each charge that the defect held. A relaxation stops, often at its first step in the second functional, once it is predicted to gain under 4 meV more in the first or 8 meV in the second, and that gain is counted. One that runs out of steps may have up to 50 meV left. The size correction (after Kumagai and Oba) uses a static permittivity of 13.7 to 15.2 by axis.", "VASP then ran DD-RSH-CAM on four of the defect's structures and on the perfect cell, with the atoms held. Those are the states that were stable in r²SCAN or might become so, and the hybrid hasn't tested any other charge. The valence-band top is the perfect cell's highest level, moved by r²SCAN's step from its k-point to the true top, and the gap of 4.2 eV is DD-RSH-CAM's by our DFT code. DD-RSH-CAM's share of exact exchange falls from 100% at short range to 21% at long range, which is the inverse of the crystal's electronic permittivity, and is half way between at 0.4 Å.", "Only the nearest neighbours are listed, so longer bonds may be left out.", "The remaining notes are on the crystal's structure and ground state.", "The gap in r²SCAN is typically 20 to 30% too narrow, by our tests."], "caution": "Some of these results are doubtful; see the notes after them.", "structure": {"cell": {"a": 3.875, "c": 9.542}, "sites": [["Sr", "1a", 0, 0, 0], ["Mg", "2d", "1/3", "2/3", 0.3461], ["S", "1b", 0, 0, 0.5], ["S", "2d", "1/3", "2/3", 0.8029]], "relaxed_in": "r²SCAN", "starting_structure": "a calculated one from the Open Quantum Materials Database"}, "values": {"host_band_gap_eV": 4.19, "stable_charges": [1, 0, -1], "further_charges_may_be_stable": true, "transition_levels": [{"charges": "+1/0", "above_valence_band_eV": 3.6, "below_conduction_band_eV": 0.59}, {"charges": "0/-1", "above_valence_band_eV": 3.63, "below_conduction_band_eV": 0.56}]}, "ground_state": {"method": "r²SCAN", "program": "our DFT code", "energy_above_hull_meV_per_atom": 76, "magnetic_order": "none"}, "notes_on_the_results": {"notes": ["As the Fermi level rises through the gap, the defect's charge goes from +1 to 0, then −1. (+1/0) lies 3.60 eV above the valence-band top and 0.59 eV below the conduction-band bottom. (0/−1) lies 3.63 eV above the valence-band top and 0.56 eV below the conduction-band bottom.", "Counting from the valence-band top, the study from r²SCAN's energies, in HSE06's gap of 3.5 eV, has (+1/0) at 2.97 eV. That puts (+1/0) 0.56 eV below HSE06's conduction-band bottom. That study's energy at a charge of 0 isn't plain r²SCAN's, whose self-interaction tends to spread a carrier. The trapped electron's energy is taken from its orbital, as calculated in the same structure without that carrier. Not all of that study's levels are settled.", "At a charge of +1, it has 6 S at 2.48 to 2.54 Å, where Mg had 6 S at 2.65 to 2.68 Å. At a charge of 0, with one unpaired electron and 57% of the atoms' spin on one Al, it has 6 S at 2.55 to 2.75 Å, where Mg had 6 S at 2.65 to 2.68 Å. At a charge of −1, it has 6 S at 2.72 to 2.87 Å, where Mg had 6 S at 2.65 to 2.68 Å.", "With self-interaction taken out, the study in r²SCAN traps an electron 0.56 eV from the conduction-band bottom, at a charge of 0. Methods can differ by half an eV or more on such a carrier, even on one structure.", "No starting structure put a second electron into the first one's distortion, so a state with two may lie lower than any here, which would deepen its level or add one.", "The charge 0 is stable by only 0.01 eV, which is within this method's error, so it may not be stable at all."]}, "run_times": {"this_property": ["Our DFT code, r²SCAN DFPT permittivity and Born charges with their ground state (6 atoms, 72 k-points, further k-points of its own for the field's response): 14 s on 4 vCPUs (Intel Xeon).", "Our DFT code, RPA@r²SCAN dielectric matrix at one q-point with its ground state (6 atoms, 4 k-points, 1,114 empty bands, 150 eV screening cutoff): 5 s on 16 vCPUs (Intel Xeon).", "Our DFT code, DD-RSH-CAM single point (6 atoms, 50 k-points): 10 s on 16 vCPUs (Intel Xeon).", "Our DFT code, DD-RSH-CAM's screened stand-in single point with band energies (6 atoms, 50 k-points, bands at 2 k-points): 8 s on 16 vCPUs (AMD EPYC).", "Our DFT code, r²SCAN single point (6 atoms, 72 k-points): 7 s on 4 vCPUs (Intel Xeon).", "Our DFT code, HSE06 single point with band energies (6 atoms, 50 k-points, bands at 2 k-points): 9 s on 16 vCPUs (AMD EPYC).", "Our DFT code, r²SCAN single point with band energies (6 atoms, 144 k-points, bands at 4 k-points): 8 s on 4 vCPUs (Intel Xeon).", "Our DFT code, r²SCAN DFPT Γ-point phonons, permittivity and Born charges with their ground state (6 atoms, 72 k-points, further k-points of its own for the field's response): 21 s on 4 vCPUs (Intel Xeon).", "pydefect, finite-size charge corrections, 15 runs: 2 to 3 s each on 4 vCPUs (AMD EPYC), summing to 42 s.", "Its runs, timed or not, include those on the perfect crystal, and the semilocal search for the defect's structures."]}}